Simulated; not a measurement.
{"formula": "Cs3RuF7", "space_group": "P4/mbm", "property": "relaxed structure and formation energy", "method": {"name": "r²SCAN", "program": "dft", "known_error": "On oxides and halides in our tests, it missed measured formation enthalpies by 0.07 eV per atom and volumes by 1% on average. Its competing phases and elements may have used any of our builds. Put on one zero, their energies agreed within 0.13 meV per atom in nine of ten, but about one magnetic run in fifty ended in another state."}, "notes": ["A learned potential took the relaxation's first steps, and DFT finished it. No distortion of lower symmetry was looked for, except any that an order of spins or orbitals brings, so the crystal may be unstable against one.", "The hull is built from a list of measured and predicted phases of these elements, in the same method. Most of those were relaxed by a learned potential and then loosely by DFT, which in a few left the potential's cell as it was.", "In our tests the cohesive energies of 22 transition metals missed by 0.4 eV per atom on average, and a compound carries its elements' errors in proportion.", "A label such as Cs1 counts that element's sites, in the structure's order.", "The formation energy is relative to bcc Cs, hcp Ru and F₂ molecules.", "Our list of phases has no other structure of this formula, so none was compared.", "The calculation leaves out spin–orbit coupling, which is strong on Ru, and can change or remove the moments, and with them the order and any gap.", "r²SCAN can choose the wrong magnetic order, or give one to a crystal that really has none."], "caution": "Some of these results are doubtful; see the notes after them.", "values": {"formation_energy_eV_per_atom": -2.661, "energy_above_hull_meV_per_atom": 0, "cohesive_energy_eV_per_atom": 3.98, "band_gap_eV": 0.66, "gap_is_direct": true, "least_direct_gap_eV": 0.66, "density_g_per_cm3": 4.67, "volume_Å3_per_atom": 20.47, "magnetic_order": "ferromagnetic", "kind_of_order_is_decided_in_this_method": false, "net_moment_μB_per_formula_unit": 2.0, "dimensions_of_bonding": 3, "is_polar": false, "nearest_neighbours_Å": {"Ru–F": 1.92, "Cs–F": 2.96}, "neighbours": {"Cs1": "6 F (2 at 3.13 and 4 at 3.18 Å) [CsF₆ octahedron; 8 more F at 3.68 Å]", "Cs2": "10 F at 2.96 to 3.19 Å", "Ru": "6 F (4 at 1.92 and 2 at 1.94 Å) [RuF₆ octahedron]", "F1": "6 Cs (4 at 3.09 and 2 at 3.13 Å)", "F2": "1 Ru at 1.94 Å and 4 Cs (2 at 3.14 and 2 at 3.18 Å)", "F3": "1 Ru at 1.92 Å and 3 Cs (1 at 2.96 and 2 at 3.19 Å)"}, "shortest_distances_of_other_pairs_Å": {"Cs–Ru": 3.86}, "lowest_mixture_of_other_formulas": [{"formula": "Cs2RuF6", "space_group": "P-3m1", "share_of_atoms": 0.818, "formation_energy_eV_per_atom": -2.616, "structure_is_by_analogy": true}, {"formula": "CsF", "space_group": "Fm-3m", "share_of_atoms": 0.182, "formation_energy_eV_per_atom": -2.856, "structure_is_from": "the Materials Project"}], "energy_above_that_mixture_meV_per_atom": -2}, "structure": {"cell": {"a": 8.484, "c": 6.255}, "sites": [["Cs", "2a", 0, 0, 0], ["Cs", "4h", 0.1892, 0.6892, 0.5], ["Ru", "2d", 0, 0.5, 0], ["F", "2b", 0, 0, 0.5], ["F", "4g", 0.162, 0.662, 0], ["F", "8k", 0.3866, 0.8866, 0.2159]], "relaxed_in": "r²SCAN", "before_relaxation": {"source": "a calculated one from the Alexandria database", "space_group": "P4/mbm", "cell": {"a": 8.652, "c": 6.394}, "sites": [["Cs", "2a", 0, 0, 0], ["Cs", "4h", 0.1918, 0.6918, 0.5], ["Ru", "2d", 0, 0.5, 0], ["F", "2b", 0, 0, 0.5], ["F", "4g", 0.1602, 0.6602, 0], ["F", "8k", 0.389, 0.889, 0.22]]}}, "notes_on_the_results": {"notes": ["Another state ties with parallel spins, which are shown by convention.", "The lowest orders that were compared lie within 1 meV per magnetic atom of each other, so in this method the crystal would order only below about 10 K, if at all, unless other pairs of spins couple more strongly.", "The relaxed crystal is itself among the listed phases, one from Alexandria.", "The magnetic order is undecided, since the lowest states are too close to rank with confidence.", "The gap depends on the order: in r²SCAN and on the same k-points, another state, with opposed spins and no net moment, has a gap that is 0.06 eV wider.", "The band gap is direct, at Γ. Both edges of the gap belong to the minority spin. The valence bands are as high at M, to within 0.01 eV.", "Without a U, the gap in r²SCAN of a compound with moments on an open d shell can be several times too narrow."]}, "run_times": {"relaxation_and_ground_state": ["The learned potential PET-MAD, first guess at the structure, which DFT may not use (22 atoms): 17 s on 4 vCPUs (AMD EPYC).", "r²SCAN single point, 5 runs (22 atoms): from 9 s (36 k-points, light settings) to 38 s (24 k-points, spin-polarised) on 4 vCPUs, summing to 1.9 min.", "r²SCAN single point, 8 runs (spin-polarised): from 7 s (44 atoms, 18 k-points, light settings) to 33 s (44 atoms, 75 k-points) on 16 vCPUs, summing to 1.9 min.", "r²SCAN relaxation (22 atoms, 54 k-points, spin-polarised, 4 steps): 20 s on 16 vCPUs (AMD EPYC).", "r²SCAN single point with band energies, 2 runs (22 atoms, 150 k-points, spin-polarised): 14 s (bands at 13 k-points) and 27 s (bands at 54 k-points) on 16 vCPUs (AMD EPYC).", "Together these used 55 vCPU-minutes."]}}